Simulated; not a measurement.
{"formula": "YIr4B4", "space_group": "P4_2/n", "property": "orbital make-up of the electronic states", "method": {"name": "r²SCAN, with Löwdin's projections of the states", "program": "our DFT code", "known_error": "In our tests on 61 crystals, our DFT code and VASP agreed within 0.05 eV on a centre and 1 point on a share nine times in ten, but another choice of orbitals often changes a share by 10 to 60% of itself, and typically moves a centre by 0.1 eV, or by 0.3 for an early metal's d and 0.7 for a metal's p."}, "notes": ["Our DFT code projects the states on free atoms' orbitals, made orthogonal by Löwdin's method, and our own script averages over energy, so counts and shares are approximate.", "A shell's centre is the mean energy of the middle 80% of its filled states, over all its element's atoms, and its marks are the means around their 10% and 90% points. Its count includes its share of the bonds, so a formally empty shell has one too.", "Energies are from the Fermi level, and states are counted down to −12 eV, or −17 for Y 4d and B 2p. A shell may have gaps between its marks, so its centre is a mean and needn't be a level. Weight in a distant band can pull a mark far out, and the centre too.", "Densities of states are of both spins, and are converged to about 5%, except beside narrow peaks and in dips. Those at the Fermi level are averaged over about 0.1 eV, so beside a steep edge they take in its tail.", "The rest of the states lies in shells that aren't named, such as most elements' outer s, or in no orbital, as between the atoms. Most metals' empty p shells aren't projected on, so their neighbours' counts and shares take in part of that weight.", "The d shell of Y is wide enough to take in part of the neighbours' states, so its weight in the filled states and at the Fermi level can be too high.", "These states are calculated without spin–orbit coupling, which would split Ir 5d."], "values": {"filled_shells": {"Y 4d": {"electrons_per_atom": 1.9, "centre_eV": -3.41, "lower_mark_eV": -8.8, "upper_mark_eV": -0.6}, "Ir 5d": {"electrons_per_atom": 7.8, "centre_eV": -4.11, "lower_mark_eV": -7.4, "upper_mark_eV": -1.3}, "B 2p": {"electrons_per_atom": 2.5, "centre_eV": -5.45, "lower_mark_eV": -9.0, "upper_mark_eV": -2.1}}, "states_at_the_fermi_level_per_eV_per_atom": 0.24, "mean_states_per_eV_per_atom_in_ranges_from_the_fermi_level": {"−1.5 to 0 eV": 0.39, "−0.3 to 0 eV": 0.29, "0 to 0.3 eV": 0.21, "0 to 1.5 eV": 0.34}, "shares_at_the_fermi_level_percent": {"Ir 5d": 63, "B 2p": 16, "Y 4d": 12, "the rest": 9}, "states_at_the_fermi_level_per_eV_per_atom_of_its_element": {"Y 4d": 0.27, "Ir 5d": 0.34, "B 2p": 0.09}}, "structure": {"origin_choice": 2, "cell": {"a": 7.604, "c": 3.961}, "sites": [["Y", "2a", 0.25, 0.25, 0.25], ["Ir", "8g", 0.0894, 0.6408, 0.1378], ["B", "8g", 0.0274, 0.9072, 0.1396]], "relaxed_in": "r²SCAN", "starting_structure": "a calculated one from the Materials Project"}, "ground_state": {"method": "r²SCAN", "program": "our DFT code", "energy_above_hull_meV_per_atom": 0, "magnetic_order": "none"}, "notes_on_the_results": {"notes": ["Within 1.5 eV of the Fermi level the density of states, per eV and atom and averaged over about 0.1 eV, is highest (0.65) at the lower end of that range. Within 1.5 eV of the Fermi level it is lowest (0.17) at −0.90 eV."]}, "run_times": {"this_property": ["Our DFT code, r²SCAN single point with density of states (18 atoms, 225 k-points, 1,377-point k-mesh for the density of states): 30 s on 16 vCPUs (AMD EPYC)."]}}